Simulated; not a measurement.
{"formula": "Al2Si2O5(OH)4", "space_group": "P1", "property": "surface energy and band edges", "of": {"face": "(0 0 1)", "terminations": ["2 O, with O at 0.17 Å beneath it as cut", "3 H, with 3 O at 0.89 Å beneath it as cut"]}, "method": {"name": "r²SCAN+rVV10 on a slab", "program": "dft"}, "notes": ["The cut breaks only hydrogen bonds, 13.1 H···O (1.99 to 2.02 Å) per nm², for the two new faces together.", "The slab's two sides differ, so its energy and stress are their means, and any pair of numbers is in the order of the terminations.", "The slab is bare and stoichiometric. A learned potential (PET-OMat) chose its cut.", "The remaining notes are on the crystal's structure and ground state.", "The gap in r²SCAN+rVV10 is typically 20 to 30% too narrow, by our tests."], "caution": "Some of these results are doubtful; see the notes after them.", "values": {"mean_surface_energy_J_per_m2": null, "ionisation_energy_eV": null, "electron_affinity_eV": null}, "structure": {"cell": {"a": 5.142, "b": 5.141, "c": 7.338, "alpha": 74.44, "beta": 84.5, "gamma": 60.2}, "sites": [["Al", "1a", 0, 0, 0], ["Al", "1a", 0.3291, 0.3293, 0.0018], ["H", "1a", 0.3462, 0.5685, 0.2603], ["H", "1a", 0.4642, 0.9179, 0.8512], ["H", "1a", 0.6849, 0.8898, 0.2617], ["H", "1a", 0.9601, 0.2766, 0.2491], ["Si", "1a", 0.0055, 0.8013, 0.6126], ["Si", "1a", 0.6626, 0.4582, 0.6145], ["O", "1a", 0.0407, 0.7251, 0.8386], ["O", "1a", 0.056, 0.2261, 0.1351], ["O", "1a", 0.2767, 0.1065, 0.848], ["O", "1a", 0.2909, 0.6099, 0.1299], ["O", "1a", 0.3264, 0.6326, 0.5183], ["O", "1a", 0.6609, 0.3451, 0.8401], ["O", "1a", 0.6753, 0.992, 0.13], ["O", "1a", 0.785, 0.703, 0.5422], ["O", "1a", 0.8609, 0.1721, 0.518]], "relaxed_in": "r²SCAN+rVV10", "starting_structure": "a measured one from the Crystallography Open Database", "slab": {"atoms": 51, "thickness_A": 21.2, "surface_cell": {"a": 5.14, "b": 5.14, "gamma": 60.2}}}, "ground_state": {"method": "r²SCAN+rVV10", "program": "dft", "energy_above_hull_meV_per_atom": 10, "magnetic_order": "none"}, "notes_on_the_results": {"notes": ["Those differ slightly, which adds to the error of any difference between the runs, and can by itself fail a check.", "As cut, the slab has an electric field inside, from a polar cut or from charge that passes between its sides, and it wasn't relaxed. Another termination of this face needn't have one. Such a field tilts a slab's levels, and makes its energy depend on its thickness. So its figures are unreliable, and none is given as a value."], "on_the_method": {"known_error": "None applies, since it gives no value."}}, "run_times": {"this_property": ["The learned potential PET-OMat, first guess at the structure, which DFT may not use (17 atoms): 10 s on 4 vCPUs (Intel Xeon).", "The learned potential PET-OMat, screening and relaxations of candidate slabs (at most 128 atoms, 16 faces): 9.2 min on 16 vCPUs (Intel Xeon).", "r²SCAN+rVV10 single point, 2 runs (51 atoms, cell with vacuum): 62 s (16 k-points) and 2.2 min (121 k-points) on 16 vCPUs (AMD EPYC).", "r²SCAN+rVV10 single point (17 atoms, 4×4×4 k-mesh): 18 s on 4 vCPUs (Intel Xeon).", "r²SCAN+rVV10 single point (17 atoms, 1,210 k-points): 40 s on 16 vCPUs (AMD EPYC).", "r²SCAN+rVV10 single point with band energies, 2 runs (17 atoms, bands at 1 k-point): 13 s (40 k-points) and 14 s (48 k-points) on 4 vCPUs (Intel Xeon).", "HSE06 single point with band energies (17 atoms, 40 k-points, bands at 4 k-points): 22 s on 16 vCPUs (Intel Xeon).", "Together these used 3.7 vCPU-hours."]}}